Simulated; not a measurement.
{"material": "amorphous SiO₂/largely crystalline HfO₂ with an oxide layer of 50% Bi and 50% Zr", "family": "dipole layers between amorphous silica and largely crystalline hafnia", "design": {"dopant": "Bi", "codopant": "Zr", "share": 50}, "added_cations_1e14_per_cm2": {"Bi": 3.63, "Zr": 3.63}, "method": "Learned potentials made this structure. NEP89 quenched the two films, and PET-MAD relaxed them, and then, with every mass set to 25 u, melted the middle of the stack at 5000 K, held it at 3200 K for 4.5 ps, cooled it to 1400 K in 9 ps and then to 100 K, and relaxed it. r²SCAN at 500 eV (PAW, Γ point, dipole correction) then relaxed it for up to 12 steps, towards 0.12 eV/Å. Atoms tagged 0 stayed where the potentials put them, and those tagged 2 moved as one body. The undoped stacks' and crystalline oxides' values were calculated beforehand in the DFT code, with the same PAW files. A threshold shift is the vacuum step of a blank, which is the same stack with a layer of HfO₂, less this stack's.", "check_against_measurements": "This method missed its check: for six elements, differences between mean shifts were 0.32 V off, where 0.25 was allowed and predicting no change gives 0.44. That supports a large change's direction, and not its size. The other quantities are unchecked. No measured shift was compared for Bi. No measured shift was compared for Zr.", "limits": "There is no silicon channel, gate metal or fixed charge, and the layer was put at the interface by hand. The potentials have no explicit long-range electrostatics. PET-MAD's energies favour large dipoles more than r²SCAN's do, so it probably exaggerates differences between layers. The slab's free faces can set its gap. The melt's height is fixed by an assumed volume for each oxide, which the added thickness mostly repeats.", "note": "This is one small glass. Its step scatters from glass to glass by 0.6 to 1.2 V, depending on the layer, so only the mean of many is a prediction. A state's shares are as the DFT code divides it among the atoms, and another division would give other shares.", "zero_of_the_shifts": "The blank only adds HfO₂ to HfO₂, which should shift nothing, yet its vacuum step lies 0.26 ± 0.05 V from that of the stack with no layer, for an unknown cause. So the zero of these shifts is unsure by about that much, and those from the blank were mostly more negative than the measured ones.", "threshold_shift_of_all_cells_V": {"mean": -0.333, "standard_error": 0.068, "cells": 127, "mean_from_the_stack_with_no_layer": -0.069}, "r2SCAN": {"vacuum_step_hafnia_less_silica_eV": -1.398, "slab_gap_eV": 3.605, "highest_filled_state_shares": {"O": 0.95, "Si": 0.0, "Hf": 0.04, "Zr": 0.0, "Bi": 0.0}, "lowest_empty_state_shares": {"O": 0.43, "Si": 0.01, "Hf": 0.04, "Zr": 0.05, "Bi": 0.48}, "threshold_shift_V": 0.296, "largest_force_left_eV_per_angstrom": 0.09, "dopants": {"Bi": {"effective_coordination_number": 3.58, "oxygen_bond_angstrom": 2.199, "share_of_its_oxygens_on_Si": 0.25, "share_of_its_oxygens_on_Hf": 0.75}, "Zr": {"effective_coordination_number": 5.47, "oxygen_bond_angstrom": 2.082, "share_of_its_oxygens_on_Si": 0.35, "share_of_its_oxygens_on_Hf": 0.65}}, "Si_O_Si_bridges": 44, "oxygens_on_one_Si": 8, "O_O_bonds": 0}, "structure_from_the_learned_potentials": {"cell_angstrom": [10.5, 10.5, 29.0], "elements": "O Si O Si O O Si Si O Si O Si O O O O Si O O O O Si Si O O O Si O O O O O Si O O O O Si O O O O Si O O Si Si Si O O O Si O O Si O O O O O O Si Si O O O O O Si Si Si Si O O O O O Hf O Hf O Hf O O O O Hf O O O Hf O O O Hf Hf O O O O O Hf O O O Hf O O O O O Hf Hf Hf Hf Hf Hf O O Hf O O O O Hf Hf O Hf O O Hf O Hf O O O O Hf Hf Hf O O O O O O Zr O Bi O O Zr O O O O O O Bi Zr O Bi O Zr Bi O", "tags": "1100011110000011101010000110011010101000100101000000110010011111111111001212111211112212122112111112212212221221121221222122121222221111221212111111111111111111111111", "positions_angstrom": [[9.821, 9.865, 11.784], [5.96, 2.693, 10.911], [5.775, 4.204, 5.331], [0.482, 7.724, 5.974], [7.397, 4.171, 7.341], [2.435, 3.667, 9.693], [5.589, 10.429, 10.626], [9.317, 9.683, 13.339], [7.123, 6.09, 13.89], [7.151, 4.893, 5.894], [1.87, 5.605, 8.21], [2.647, 4.184, 8.22], [4.549, 8.046, 6.232], [10.038, 4.964, 7.206], [6.706, 2.685, 9.428], [6.401, 3.812, 11.981], [6.619, 6.465, 9.524], [0.224, 9.252, 5.43], [7.703, 7.667, 9.438], [6.677, 8.81, 7.345], [6.15, 1.175, 11.474], [1.114, 0.074, 5.882], [10.056, 5.0, 5.574], [2.691, 8.866, 8.135], [0.391, 0.531, 7.251], [1.928, 3.663, 12.153], [3.158, 3.807, 11.111], [0.072, 7.45, 7.55], [1.223, 1.496, 5.101], [10.17, 5.912, 9.699], [9.878, 1.01, 9.598], [8.544, 4.627, 5.07], [2.892, 9.425, 9.668], [0.797, 4.043, 5.094], [4.322, 2.695, 10.918], [3.434, 2.932, 5.385], [6.773, 10.15, 9.571], [5.918, 7.465, 6.863], [4.088, 4.281, 7.484], [10.306, 6.548, 5.092], [4.444, 7.31, 13.023], [8.363, 1.619, 7.436], [0.286, 5.98, 8.23], [7.628, 5.242, 9.945], [2.669, 10.062, 5.936], [8.556, 6.754, 13.456], [9.507, 0.617, 8.058], [7.537, 9.067, 8.691], [5.611, 6.534, 8.155], [2.092, 7.518, 5.922], [8.942, 9.605, 8.163], [4.738, 3.371, 6.288], [10.493, 3.49, 13.775], [9.771, 3.846, 11.216], [7.131, 2.637, 7.825], [1.788, 3.089, 7.348], [9.0, 6.177, 12.025], [5.706, 2.26, 7.058], [6.842, 6.506, 5.926], [8.377, 8.351, 13.36], [4.165, 10.463, 9.8], [0.386, 3.167, 12.223], [4.624, 7.858, 11.529], [5.7, 6.791, 10.842], [3.888, 5.168, 11.47], [3.313, 8.149, 10.619], [5.432, 9.254, 11.718], [1.537, 10.122, 10.258], [0.198, 0.375, 10.852], [9.1, 5.251, 10.713], [1.808, 2.898, 5.71], [3.081, 8.616, 6.57], [9.062, 2.708, 19.948], [1.992, 8.979, 23.926], [7.214, 2.994, 18.22], [5.492, 8.977, 23.922], [3.762, 0.213, 18.31], [0.304, 6.79, 19.731], [0.253, 5.277, 18.382], [3.743, 2.58, 23.488], [0.281, 2.636, 18.055], [3.762, 1.582, 19.8], [8.354, 0.392, 13.852], [7.394, 5.555, 18.262], [3.745, 4.049, 22.097], [7.244, 4.048, 22.106], [5.531, 4.124, 18.542], [2.001, 6.536, 23.87], [2.026, 7.948, 20.082], [0.242, 4.052, 22.11], [7.242, 2.575, 23.493], [0.745, 7.864, 17.953], [5.457, 0.164, 20.289], [8.992, 6.535, 23.878], [3.742, 6.808, 19.795], [0.227, 1.422, 19.806], [8.847, 0.734, 16.658], [5.511, 7.963, 20.125], [2.035, 5.408, 20.244], [1.996, 3.728, 23.918], [7.246, 1.323, 21.906], [5.42, 9.435, 18.665], [3.75, 6.578, 21.912], [0.234, 1.326, 21.912], [3.518, 5.534, 18.146], [5.495, 5.167, 22.394], [0.24, 9.298, 22.112], [7.245, 6.576, 21.915], [3.829, 8.188, 18.265], [3.741, 9.298, 22.105], [8.99, 3.727, 23.926], [8.99, 4.153, 18.469], [3.515, 5.417, 15.97], [3.744, 7.829, 23.499], [2.13, 9.312, 18.512], [0.242, 7.831, 23.506], [8.992, 5.168, 22.402], [1.946, 0.129, 20.208], [5.493, 1.284, 23.858], [7.242, 7.828, 23.502], [3.741, 1.323, 21.906], [9.007, 0.168, 20.146], [7.244, 9.295, 22.108], [5.494, 6.534, 23.872], [8.747, 9.463, 18.199], [0.241, 2.58, 23.496], [9.296, 4.202, 16.411], [5.493, 10.411, 22.389], [0.244, 6.578, 21.92], [8.99, 8.979, 23.93], [1.991, 10.415, 22.395], [5.49, 3.726, 23.919], [7.3, 6.878, 19.813], [7.076, 0.189, 18.326], [4.196, 4.66, 14.289], [8.976, 5.472, 20.247], [1.99, 1.288, 23.863], [8.99, 10.415, 22.396], [7.275, 1.602, 19.795], [1.995, 5.168, 22.396], [5.529, 2.66, 20.073], [8.988, 1.285, 23.869], [0.318, 0.023, 18.144], [5.479, 5.423, 20.137], [5.782, 9.813, 15.946], [2.144, 9.335, 16.286], [0.264, 4.763, 15.288], [4.619, 7.205, 15.825], [0.331, 1.268, 16.354], [1.939, 4.063, 16.354], [9.066, 7.984, 19.637], [1.982, 4.075, 18.559], [9.738, 6.487, 14.581], [1.946, 2.642, 20.012], [9.138, 8.464, 16.549], [0.09, 9.479, 14.347], [5.502, 4.882, 16.604], [0.499, 1.594, 11.874], [4.031, 8.996, 14.979], [0.48, 8.086, 15.845], [6.994, 8.162, 18.116], [7.135, 0.962, 15.437], [3.815, 3.014, 18.281], [5.326, 5.319, 12.869], [6.792, 6.595, 16.275], [1.722, 6.45, 15.449]]}, "structure_after_r2SCAN": {"cell_angstrom": [10.5, 10.5, 29.0], "elements": "O Si O Si O O Si Si O Si O Si O O O O Si O O O O Si Si O O O Si O O O O O Si O O O O Si O O O O Si O O Si Si Si O O O Si O O Si O O O O O O Si Si O O O O O Si Si Si Si O O O O O Hf O Hf O Hf O O O O Hf O O O Hf O O O Hf Hf O O O O O Hf O O O Hf O O O O O Hf Hf Hf Hf Hf Hf O O Hf O O O O Hf Hf O Hf O O Hf O Hf O O O O Hf Hf Hf O O O O O O Zr O Bi O O Zr O O O O O O Bi Zr O Bi O Zr Bi O", "tags": "1100011110000011101010000110011010101000100101000000110010011111111111001212111211112212122112111112212212221221121221222122121222221111221212111111111111111111111111", "positions_angstrom": [[9.762, 9.789, 11.75], [5.949, 2.627, 10.883], [5.775, 4.204, 5.331], [0.482, 7.724, 5.974], [7.397, 4.171, 7.341], [2.425, 3.601, 9.663], [5.573, 10.368, 10.635], [9.269, 9.529, 13.298], [7.102, 5.922, 13.784], [7.151, 4.893, 5.894], [1.87, 5.605, 8.21], [2.647, 4.184, 8.22], [4.549, 8.046, 6.232], [10.038, 4.964, 7.206], [6.703, 2.632, 9.414], [6.449, 3.769, 11.889], [6.653, 6.431, 9.488], [0.224, 9.252, 5.43], [7.712, 7.654, 9.421], [6.677, 8.81, 7.345], [6.116, 1.122, 11.478], [1.114, 0.074, 5.882], [10.056, 5.0, 5.574], [2.691, 8.866, 8.135], [0.391, 0.531, 7.251], [1.906, 3.607, 12.114], [3.139, 3.758, 11.079], [0.072, 7.45, 7.55], [1.223, 1.496, 5.101], [10.186, 5.89, 9.697], [9.881, 0.976, 9.601], [8.544, 4.627, 5.07], [2.884, 9.371, 9.672], [0.797, 4.043, 5.094], [4.313, 2.651, 10.93], [3.434, 2.932, 5.385], [6.756, 10.128, 9.574], [5.918, 7.465, 6.863], [4.088, 4.281, 7.484], [10.306, 6.548, 5.092], [4.436, 7.185, 12.952], [8.363, 1.619, 7.436], [0.286, 5.98, 8.23], [7.655, 5.19, 9.855], [2.669, 10.062, 5.936], [8.553, 6.568, 13.389], [9.507, 0.617, 8.058], [7.537, 9.067, 8.691], [5.611, 6.534, 8.155], [2.092, 7.518, 5.922], [8.942, 9.605, 8.163], [4.738, 3.371, 6.288], [10.419, 3.33, 13.662], [9.794, 3.719, 11.077], [7.131, 2.637, 7.825], [1.788, 3.089, 7.348], [9.009, 6.007, 11.972], [5.706, 2.26, 7.058], [6.842, 6.506, 5.926], [8.384, 8.162, 13.28], [4.14, 10.422, 9.833], [0.378, 3.061, 12.129], [4.645, 7.765, 11.473], [5.737, 6.711, 10.81], [3.872, 5.133, 11.362], [3.337, 8.074, 10.573], [5.446, 9.16, 11.694], [1.509, 10.004, 10.267], [0.178, 0.277, 10.834], [9.113, 5.139, 10.638], [1.808, 2.898, 5.71], [3.081, 8.616, 6.57], [9.063, 2.251, 19.721], [2.01, 8.504, 23.688], [7.211, 2.539, 17.977], [5.511, 8.502, 23.684], [3.763, -0.206, 18.09], [0.312, 6.339, 19.499], [0.259, 4.892, 18.065], [3.762, 2.104, 23.25], [0.287, 2.264, 17.834], [3.776, 1.145, 19.573], [8.292, 0.186, 13.879], [7.363, 5.098, 18.09], [3.764, 3.574, 21.859], [7.263, 3.573, 21.868], [5.535, 3.686, 18.322], [2.019, 6.061, 23.632], [2.032, 7.489, 19.857], [0.26, 3.577, 21.871], [7.26, 2.1, 23.254], [0.669, 7.52, 17.761], [5.492, -0.286, 20.039], [9.01, 6.06, 23.639], [3.756, 6.372, 19.57], [0.25, 1.005, 19.571], [8.918, 0.403, 16.599], [5.517, 7.505, 19.872], [2.017, 4.942, 20.004], [2.014, 3.253, 23.68], [7.265, 0.848, 21.668], [5.435, 9.004, 18.386], [3.769, 6.102, 21.674], [0.253, 0.851, 21.673], [3.516, 5.11, 17.928], [5.514, 4.691, 22.156], [0.258, 8.822, 21.874], [7.264, 6.1, 21.677], [3.828, 7.759, 18.042], [3.759, 8.822, 21.867], [9.009, 3.251, 23.688], [8.991, 3.714, 18.258], [3.49, 5.064, 15.784], [3.762, 7.353, 23.261], [2.144, 8.892, 18.325], [0.26, 7.356, 23.268], [9.011, 4.692, 22.164], [1.966, -0.319, 19.998], [5.512, 0.808, 23.62], [7.261, 7.352, 23.264], [3.76, 0.847, 21.668], [9.041, -0.284, 19.914], [7.263, 8.82, 21.87], [5.512, 6.058, 23.634], [8.792, 9.022, 18.044], [0.259, 2.104, 23.258], [9.166, 3.851, 16.215], [5.512, 9.936, 22.151], [0.263, 6.103, 21.682], [9.009, 8.503, 23.692], [2.009, 9.939, 22.157], [5.508, 3.25, 23.681], [7.308, 6.438, 19.609], [7.11, -0.222, 18.084], [4.176, 4.352, 14.078], [9.024, 5.002, 20.007], [2.009, 0.812, 23.625], [9.009, 9.94, 22.158], [7.281, 1.16, 19.575], [2.014, 4.693, 22.158], [5.542, 2.223, 19.844], [9.007, 0.809, 23.631], [0.41, -0.349, 17.918], [5.467, 4.962, 19.924], [5.722, 9.397, 16.049], [2.147, 8.975, 16.108], [0.22, 4.473, 15.242], [4.62, 6.831, 15.627], [0.37, 0.851, 16.112], [1.946, 3.676, 16.131], [9.082, 7.523, 19.475], [1.984, 3.635, 18.328], [9.716, 6.234, 14.505], [1.958, 2.197, 19.783], [9.12, 8.168, 16.317], [0.078, 9.313, 14.27], [5.483, 4.468, 16.386], [0.548, 1.483, 11.84], [4.055, 8.699, 14.884], [0.466, 7.772, 15.666], [7.064, 7.743, 17.95], [7.101, 0.634, 15.578], [3.816, 2.58, 18.054], [5.311, 5.199, 12.778], [6.776, 6.182, 16.115], [1.703, 6.118, 15.324]]}, "run_times": ["melt and quench of 2 cells with the learned potential PET-MAD, 64 runs (166 atoms): 2,964 to 5,564 s each on 4 vCPUs (AMD EPYC).", "r²SCAN relaxation, 128 runs (166 atoms): 110 to 725 s each on 16 vCPUs (AMD EPYC, Intel Xeon).", "HSE06 single point, 4 runs (166 atoms): 494 to 808 s each on 16 vCPUs (AMD EPYC, Intel Xeon)."]}